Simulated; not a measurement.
{"formula": "Li2SrTa2O7", "space_group": "I4/mmm", "property": "large polarons", "method": {"name": "r²SCAN, by Fröhlich's model and Feynman's solution of it, from the band masses, the Born charges and the vibrations at Γ", "program": "dft", "known_error": "In our tests on six simple semiconductors and halides, the electrons' coupling lay within 20% of the value that follows from measurements in five (listed by Devreese, arXiv:cond-mat/0004497) and was half of it in CuCl (whose measured phonon we took from memory), and holes, edges of d or f bands and compounds of Pb, Bi or Po weren't tested."}, "notes": ["Spin–orbit coupling is left out. Where an edge is made of the levels of Ta, other than s levels, it can change that carrier's mass severalfold, and the other values change with the mass.", "Masses are in electron masses, at the polar phonons' energy from each band edge, and α is the Fröhlich coupling. The model leaves out short-range forces, which can trap a carrier whatever its α.", "Here k is in the reciprocal vectors of the cell that is given.", "The remaining notes are on the crystal's structure and ground state.", "The gap in r²SCAN is typically 20 to 30% too narrow, by our tests."], "values": {"electron_frohlich_coupling": 2.43, "electron_polaron_binding_meV": 194, "electron_polaron_mass_m_e": 0.99, "hole_frohlich_coupling": null, "hole_polaron_binding_meV": null, "hole_polaron_mass_m_e": null, "mean_longitudinal_polar_phonon_meV": 78}, "structure": {"cell": {"a": 3.948, "c": 18.17}, "sites": [["Li", "4d", 0, 0.5, 0.25], ["Sr", "2a", 0, 0, 0], ["Ta", "4e", 0, 0, 0.3846], ["O", "2b", 0, 0, 0.5], ["O", "4e", 0, 0, 0.2816], ["O", "8g", 0, 0.5, 0.1047]], "relaxed_in": "r²SCAN", "starting_structure": "a calculated one from the Materials Project"}, "ground_state": {"method": "r²SCAN", "program": "dft", "energy_above_hull_meV_per_atom": 0, "magnetic_order": "none"}, "notes_on_the_results": {"notes": ["ε∞ is 4.23 and ε₀ is 52.4, and 1/ε∞ − 1/ε₀, as a mean over directions, is 0.216. The longitudinal polar modes that screen most lie between 44 and 104 meV.", "Electrons, at Γ: the conductivity mass is 0.47, and α uses ⟨√m⟩² = 0.69. Summed over the polar modes, α is 2.43, and with a mean phonon of 77 meV the length √(ħ/2mω) is 8.5 Å. The polaron is bound by 194 meV, and its mass is 0.99. With the band's anisotropy, the coupling adds to the polaron's mass, to first order, as α = 3.48 would in a round band. By direction and band, the masses run from about 0.30 to 62 or more, so one mass stands for them only roughly.", "Holes, at the zone-boundary point k = (0.5, 0.5, 0): the conductivity mass is 3.0, and α uses ⟨√m⟩² = 2.7. Summed over the polar modes, α is 4.82, and with a mean phonon of 78 meV the length √(ħ/2mω) is 4.2 Å. The polaron is bound by 403 meV, and its mass is 13. With the band's anisotropy, the coupling adds to the polaron's mass, to first order, as α = 5.49 would in a round band. By direction and band, the masses run from about 0.92 to 9.6 or more, so one mass stands for them only roughly. So heavy a carrier, with so short a length, may really be a small polaron, which this model doesn't describe. The conductivity mass and the polaron's mass are unsure, since they depend on how the band is interpolated and averaged between the calculated directions. The band is no ellipsoid, and by a rough estimate its warping could change the polaron's mass by over a fifth. None of these numbers for the holes counts as a value, since in some directions their band turns back short of the energy at which its mass is fitted, so that the fitted masses jump from one direction to the next.", "Each band within 0.12 eV of an edge is calculated out to 0.4 Å⁻¹ from it, and interpolated smoothly between the calculated directions. The conductivity mass is from the carriers' mean squared speed in those bands, by Boltzmann's weights. Their kT is set to two fifths of the phonons' energy, so that a parabolic band's current would be carried at that energy.", "For the coupling and the range of masses, a band is taken as a parabola in each direction, which understates α and the polaron's mass where it flattens further out. Where it doesn't reach the phonons' energy, the parabola is fitted where it comes nearest to that, and is rough. In the coupling, a split-off band counts by its Boltzmann factor at 300 K, or is left out if it's over 0.04 eV away and flat in some direction. A polaron's mass is the conductivity mass times the factor that Feynman's whole solution gives for the ellipsoid that best fits its band."]}, "run_times": {"this_property": ["r²SCAN DFPT Γ-point phonons, permittivity and Born charges with their ground state (12 atoms, 64 k-points, further k-points of its own for the field's response): 51 s on 4 vCPUs (Intel Xeon Platinum 8488C).", "r²SCAN single point with band energies, 2 runs (12 atoms, 64 k-points): 8 s (bands at 42 k-points) and 9 s (bands at 49 k-points) on 4 vCPUs (AMD EPYC).", "r²SCAN single point with band energies (12 atoms, 64 k-points, bands at 169 k-points): 32 s on 4 vCPUs (Intel Xeon).", "Together these used 6.7 vCPU-minutes."]}}